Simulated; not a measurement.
{"formula": "K5As3O10", "space_group": "P2_12_12_1", "property": "Bader charges", "method": {"name": "r²SCAN, with Bader's analysis of the density", "program": "our DFT code", "known_error": "In our tests on over 100 crystals, our DFT code's and VASP's mean charges of an element differed by 0.01 e in the median, and by about 0.3 e at most, in perchlorates, where our DFT code's match a calculation with all the electrons."}, "notes": ["Sites are numbered by element in the order of the structure's list, and are given only where an element's atoms differ by 0.05 e or more.", "A Bader charge is not an oxidation state: in a salt it's usually smaller, and in an alloy it also counts how the atoms share the space.", "Our own script averages the atoms' charges, and gives any maximum of the density on a bond between two like atoms of a non-metal or metalloid to those atoms.", "The remaining notes are on the crystal's structure and ground state.", "The gap in r²SCAN is typically 20 to 30% too narrow, by our tests."], "structure": {"cell": {"a": 7.959, "b": 7.98, "c": 19.224}, "sites": [["K", "4a", 0.0098, 0.2411, 0.1274], ["K", "4a", 0.2014, 0.4956, 0.7806], ["K", "4a", 0.2215, 0.5245, 0.9852], ["K", "4a", 0.2468, 0.0135, 0.7561], ["K", "4a", 0.2494, -0.0001, 0.0013], ["As", "4a", 0.018, 0.7336, 0.1441], ["As", "4a", 0.0285, 0.7226, 0.6024], ["As", "4a", 0.0774, 0.3209, 0.6254], ["O", "4a", 0.0016, 0.2693, 0.7024], ["O", "4a", 0.0277, 0.784, 0.9466], ["O", "4a", 0.0319, 0.7165, 0.5153], ["O", "4a", 0.0383, 0.7097, 0.2304], ["O", "4a", 0.0442, 0.0617, 0.3967], ["O", "4a", 0.0758, 0.4123, 0.3777], ["O", "4a", 0.1397, 0.5334, 0.631], ["O", "4a", 0.1543, 0.8689, 0.6349], ["O", "4a", 0.166, 0.217, 0.8661], ["O", "4a", 0.2281, 0.7729, 0.1101]], "relaxed_in": "r²SCAN", "starting_structure": "a calculated one from the Materials Project"}, "values": {"mean_charges_e": {"K": 0.87, "As": 2.75, "O": -1.26}, "charges_of_unlike_sites_e": {"O1": -1.24, "O2": -1.23, "O3": -1.28, "O4": -1.29, "O5": -1.26, "O6": -1.27, "O7": -1.26, "O8": -1.26, "O9": -1.26, "O10": -1.26}, "mean_basin_volumes_Å3": {"K": 19.9, "As": 8.3, "O": 18.1}}, "ground_state": {"method": "r²SCAN", "program": "our DFT code", "energy_above_hull_meV_per_atom": 0, "magnetic_order": "none"}, "run_times": {"this_property": ["Our DFT code, r²SCAN single point with Bader charges (72 atoms, 32 k-points): 99 s on 16 vCPUs (Intel Xeon)."]}}